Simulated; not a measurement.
{"step": "MoO2(acac)2* → MoO2(CH3C(O)CHC(CH2)O)(acac)* + H*", "covered_by": "NH*, 15 in the cell, or 9.0 a nm²", "abbreviations": {"acac": "acetylacetonate, C5H7O2"}, "face": "Mo(321)", "about": "Part of a network of reactions for the thermal atomic layer deposition of Mo on itself. The slab was cut from the crystal at rev-vdW-DF2's lattice (a = 3.149 Å), and is 8.2 Å thick, with its lowest 45% of atoms held. It has narrow (110) terraces, between close-packed steps. In rev-vdW-DF2's tests of this slab with Cl, CO and an adatom, a finer k-mesh than the energies' moved an energy of adsorption by up to 0.02 eV (0.9%), a wider cell (where the site was the same) by 0.010 eV (0.5%), and more held layers by 0.007 eV (0.4%), where the percentages are of those energies' mean size.", "method": "Plane-wave PAW DFT in our DFT code. rev-vdW-DF2 made the structures and vibrations, from starts that learned potentials proposed, and r²SCAN+rVV10, optB88-vdW and RPBE are single points on those structures. optB88-vdW is close kin to rev-vdW-DF2, so their agreement shows little. RPBE has no dispersion, so it binds large fragments too weakly, to the slab and to each other. A star marks what is adsorbed. Energies are electronic, with no zero-point energy unless they say so. PET-MAD ran with D3 dispersion. The slab is Mo99, with its lowest 45 atoms held, in a cell of 1.67 nm² by 27.5 Å, with a dipole correction. Its k-mesh is 2×2 shifted for structures and 2×2 shifted for energies, which are extrapolated from a Gaussian smearing of 0.2 eV. Each energy had a search for lower electronic states. rev-vdW-DF2's also tested for a magnet, and the other methods have spin only where it found one. In a bond or a structure the slab's atoms are marked (s) and the layer's (l), and z is from the slab's highest atom under the layer alone. Atoms count as bonded within 1.22 times the sum of their covalent radii plus 0.1 Å, and hollows of different stacking aren't told apart. Wavenumbers are with the slab held still, so by the reduced mass the stretch of a bond to one of its atoms is too low, by up to about half where that atom is much the lighter. The layer is held still too, so the stretch of a heavy atom's bond to one of its light atoms can be several times too low. The layer's copies are spectators, and whatever the equation names is added to them. Every structure has that same count, which stay whole on the slab but are arranged anew, and its energy is taken against the layer alone, as its own search arranged it, which needn't be the lowest way. What is added can squeeze the spectators into the rest of a small cell, which can cost more than on a wide face at this coverage. Only a metal atom that is added, bare or in a complex, may bond to spectators, and not if one of its ligands is their like. Any other bond to one counts as another species, and so as another step. Whether such a layer would form, or last at a process's temperature, isn't tested here. Each reactant and product is at its lowest found, in a cell of its own with the whole layer. But MoO2(acac)2* was sought by landing the free molecule, so a lower form may lie behind a barrier. A path may pass through such a form, and the values still count from the given one.", "the_layer_alone_in_rev-vdW-DF2": {"copies_by_their_bonds": {"N to 3 Mo": 15}}, "search": "The learned potential PET-MAD began 18 scans and 40 guesses with the bonds half made, tried tops in 64 further arrangements of the spectators, and refined the lowest. A further search put DFT's top on the clean face among the spectators. DFT tried only the lowest few paths, and a lower one may exist. Moves between sites, of the spectators too, are taken to be faster than the step.", "known_errors": ["Against 15 barriers of small molecules on Ru, Rh, Ir and NiAl, derived from measurements (three are those of functionals that match molecular beams, one of them RPBE), the mean absolute error was 0.41 eV (46% of the mean size) in rev-vdW-DF2, 0.50 (55%) in r²SCAN+rVV10, 0.35 (39%) in optB88-vdW and 0.16 (18%) in RPBE. On average rev-vdW-DF2 put the 7 from the gas 0.56 eV (77%) too low, the 5 splittings on the surface 0.29 eV (31%) too low and the 3 recombinations 0.28 eV (22%) too high. In rev-vdW-DF2, 29 differences between them of over 0.2 eV (0.87 on average) were 58% off, and 86% had the right sign. So rev-vdW-DF2 missed our pass mark (0.2 eV and 25%, with differences under 50% off and 85% right in sign). RPBE met it. Trends between faces are barely tested. No measured case had a halogen, a precursor or a large ligand, or was on Mo or a silicide.", "In all 26 whole reactions that were checked against tabulated enthalpies (of metal halides, carbonyls and RuO₄), all four methods put the way from the gaseous precursor to the film too far uphill, by a mean 1.6 to 1.9 eV a molecule (47% to 57% of the mean size). Their spread doesn't show this error, and how it's shared among the steps is unknown.", "That check is of clean faces. Among spectators only two values were checked, water's binding among O on Ru and CO's barrier to burning among O on Rh (with 0.44 of a layer, against the measured 0.5), and the mean absolute error was 0.18 eV (20% of the mean size) in rev-vdW-DF2, 0.33 (37%) in r²SCAN+rVV10, 0.18 (21%) in optB88-vdW and 0.27 (30%) in RPBE. These are too few for a pass.", "A lower arrangement may exist. A fragment that is no step's reactant has seldom had such a start.", "Of 161 random states and tops on covered faces, a search twice as long from another seed found one lower by over 0.1 eV for 29 (18%), by 1.12 eV at most, and only a higher one for 25. It found one for 1 of the 2 that had none.", "In 14 random cases with no spin in the narrower cells, VASP's r²SCAN+rVV10 gave the saddles' heights over their two ends within 0.008 eV of this program's on average (1.0% of their mean size), and 0.04 eV at worst."], "outcome": "The top is a saddle that was converged on DFT's forces, with a negative curvature along its mode. DFT relaxations from its two sides gave the structures before and after it. Those could stop at 0.05 eV/Å, so either may be a shelf and no true minimum.", "top_above_the_reactants_eV": {"covered": {"rev-vdW-DF2": 0.46, "r²SCAN+rVV10": 0.62, "optB88-vdW": 0.5, "RPBE": 0.49, "range": "0.16 eV, 31% of their mean size (0.16 eV without RPBE)"}, "clean": {"rev-vdW-DF2": 0.59, "r²SCAN+rVV10": 0.5, "optB88-vdW": 0.62, "RPBE": 0.42}}, "top_above_the_free_molecule_eV": {"covered": {"rev-vdW-DF2": -3.34, "r²SCAN+rVV10": -3.78, "optB88-vdW": -3.38, "RPBE": -0.21, "range": "3.57 eV, 133% of their mean size (0.44 eV without RPBE)", "signs": "agree"}, "clean": {"rev-vdW-DF2": -6.58, "r²SCAN+rVV10": -7.5, "optB88-vdW": -6.35, "RPBE": -3.12}}, "rise_of_the_top_from_the_clean_face_eV": {"rev-vdW-DF2": 3.24, "r²SCAN+rVV10": 3.72, "optB88-vdW": 2.98, "RPBE": 2.91, "range": "0.81 eV, 25% of their mean size (0.74 eV without RPBE)", "signs": "agree"}, "entrance": "PET-MAD pressed the molecule through the layer onto the slab and lifted it off in several ways, and DFT relaxed only the highest point of the lowest one or two, with the height of its centre held and springs that keep its bonds from stretching far, which can raise it. A point whose layer then moved by over 0.8 Å is passed over, so the easiest way in may be lower. It lay 3.0 Å from the slab, and at -0.87 eV against the free molecule in rev-vdW-DF2. So no clear barrier over the gas was seen, but the potential may hide one further in.", "rates": {"about": "By transition-state theory, at kT/h over the highest in free energy of the top and the two sides, with no tunnelling, diffusion or count of equivalent paths. Where two fragments meet, a constant is per site, and is to be multiplied by both coverages. The adsorbate's atoms vibrate harmonically on a rigid slab, with imaginary modes and those under 50 cm⁻¹ raised to that, which understates the entropy of what is loosely bound. They leave out the layer's own vibrations and the entropy of its arrangements. The products apart have no energy here, so no rise to them is counted.", "°C": [200, 300, 400], "forward": {"rev-vdW-DF2_zero_point_change_to_the_top_eV": -0.14, "rev-vdW-DF2_prefactor_over_the_top_at_300_°C_per_s": "1.4e+13", "log10_rate_constant_per_s": {"rev-vdW-DF2": [9.7, 10.3, 10.8], "r²SCAN+rVV10": [7.9, 8.9, 9.5], "optB88-vdW": [9.2, 9.9, 10.5], "RPBE": [9.3, 10.0, 10.5], "range": [1.8, 1.4, 1.3], "range_without_RPBE": [1.8, 1.4, 1.3]}}, "from_the_gas": {"about": "Of an ideal gas that is trapped at every collision, and then either leaves or takes this step, on 15 sites a nm². It assumes a free way to where the path begins, which may be a ready hole in the layer, so the real chance may be orders of magnitude lower.", "collisions_per_site_and_s_at_10_Pa": [4500.0, 4100.0, 3700.0], "log10_chance_per_collision_if_the_way_in_is_free": {"rev-vdW-DF2": [0.0, 0.0, 0.0], "r²SCAN+rVV10": [0.0, 0.0, 0.0], "optB88-vdW": [0.0, 0.0, 0.0], "RPBE": [-5.2, -5.7, -6.1], "range": [5.2, 5.7, 6.1], "range_without_RPBE": [0.0, 0.0, 0.0]}}}, "in_rev-vdW-DF2": {"apart": {"MoO2(acac)2*": "Mo to 2 Mo; C to 1 Mo; O to 1 Mo; O to 2 Mo; O to 3 Mo"}, "along_the_path": {"before": {"eV_against_the_top_on_the_structures_mesh": -0.45, "parting_C2–H5_Å": 1.1, "bonded": "Mo to 2 Mo; C to 1 Mo; O to 1 Mo; O to 2 Mo; O to 3 Mo"}, "top": {"eV_against_the_top_on_the_structures_mesh": 0.0, "parting_C2–H5_Å": 1.37, "bonded": "Mo to 2 Mo; C to 1 Mo; H to 1 Mo; O to 1 Mo; O to 2 Mo; O to 3 Mo"}, "after": {"eV_against_the_top_on_the_structures_mesh": -0.9, "parting_C2–H5_Å": 2.42, "bonded": "Mo to 2 Mo; C to 1 Mo; H to 2 Mo; O to 1 Mo; O to 2 Mo; O to 3 Mo"}}, "at_the_top": {"bonds_to_the_slab_Å": {"Mo1–Mo(s)": [2.62, 2.99], "C2–Mo(s)": [2.58], "H5–Mo(s)": [1.85], "O7–Mo(s)": [2.09], "O30–Mo(s)": [1.99, 2.07], "O31–Mo(s)": [2.02, 2.04, 2.29]}, "own_bonds_Å": {"C2–H5": 1.37, "C2–C6": 1.46, "Mo1–O7": 2.22, "C6–O7": 1.36, "C6–C8": 1.41, "C8–C10": 1.39, "C10–C11": 1.5, "Mo1–O15": 2.03, "C10–O15": 1.3, "C16–C20": 1.5, "Mo1–O21": 2.02, "C20–O21": 1.3, "C20–C22": 1.4, "C22–C24": 1.4, "C24–C25": 1.5, "Mo1–O29": 2.07, "C24–O29": 1.29, "Mo1–O30": 2.23, "Mo1–O31": 2.07}, "bader_charge_e": -2.33, "bader_charges_e": {"Mo1": 1.79, "C2": -0.1, "C6": 0.55, "O7": -1.15, "C8": -0.05, "C10": 0.69, "C11": 0.02, "O15": -1.14, "C16": 0.03, "C20": 0.7, "O21": -1.12, "C22": -0.05, "C24": 0.7, "C25": 0.02, "O29": -1.11, "O30": -1.05, "O31": -1.11}, "work_function_eV": {"the_layer_alone": 3.01, "with_it": 3.03}, "wavenumbers_cm-1": "813i 20 54 58 62 73 82 102 104 114 121 124 151 164 181 194 211 223 241 248 251 266 272 311 313 321 334 351 408 415 432 449 492 509 517 521 532 575 603 604 628 634 648 702 769 773 883 913 922 929 974 998 1000 1006 1006 1008 1010 1064 1132 1161 1173 1252 1264 1309 1345 1347 1351 1364 1386 1400 1405 1414 1419 1420 1436 1447 1471 1505 1508 1672 2922 2929 2940 2959 2975 2978 2988 3032 3038 3040 3042 3071 3103", "to_the_nearest_spectators_Å": ["H3–H(l) 2.01", "O29–H(l) 2.05", "H14–H(l) 2.33"], "structure_Å": "Mo1 0.00 0.00 2.16; C2 -4.47 -0.84 2.51; H3 -4.76 0.21 2.36; H4 -4.99 -1.26 3.38; H5 -5.28 -1.58 1.69; C6 -3.03 -1.03 2.60; O7 -2.21 -0.10 2.05; C8 -2.53 -2.15 3.29; H9 -3.27 -2.78 3.79; C10 -1.20 -2.55 3.39; C11 -0.82 -3.82 4.10; H12 -0.11 -3.59 4.92; H13 -1.69 -4.34 4.52; H14 -0.30 -4.50 3.41; O15 -0.20 -1.88 2.91; C16 -0.55 1.74 6.09; H17 -0.85 2.75 5.75; H18 0.07 1.84 6.98; H19 -1.47 1.20 6.34; C20 0.17 1.03 4.98; O21 -0.53 0.85 3.90; C22 1.50 0.60 5.13; H23 1.96 0.77 6.10; C24 2.28 -0.03 4.15; C25 3.68 -0.47 4.45; H26 4.39 0.04 3.77; H27 3.98 -0.26 5.49; H28 3.78 -1.55 4.26; O29 1.90 -0.25 2.93; O30 1.06 1.87 1.56; O31 1.06 -0.70 0.52; Mo(s) -2.04 -0.01 -0.03; Mo(s) 0.16 1.30 -0.12; Mo(s) -4.51 -1.48 0.01; Mo(s) 2.48 2.48 0.18; Mo(s) 0.02 -1.60 -0.95; Mo(s) 2.42 -0.31 -0.95; H(l) -6.00 0.64 0.84; H(l) 3.29 0.34 1.55; H(l) -0.26 -4.29 1.09"}}, "notes": ["MoO2(acac)2* is bound differently on the clean face (Mo to 6 Mo; O to 2 Mo (×3); C to 1 Mo; C to 3 Mo; H to 1 Mo; C to 2 Mo; O to 3 Mo), so the two faces' values are of unlike states.", "The two faces' tops are bound in unlike ways, so their difference includes a change of path."], "doubts": ["Some of these results are doubtful; see the notes after them."], "notes_on_the_results": {"doubts": ["In rev-vdW-DF2 1 of 5 starts of MoO2(acac)2* on the clean face didn't stay as they were. The lowest of those became MoO(acac)2* + O*, 1.25 eV above the given state, which may be short-lived."]}, "run_times": ["a search for a fragment's layers with the learned potential PET-MAD (171 atoms): 4,834 s on 16 vCPUs (Intel Xeon).", "anneals by molecular dynamics, and relaxations with a learned potential, and not DFT (129 atoms): 99 s on one shared H100.", "relaxations with a learned potential, and not DFT (129 atoms): 1 s on one shared H100.", "rev-vdW-DF2 relaxation of a slab in our DFT code, 5 runs (129 atoms): 117 to 256 s each on 16 vCPUs (AMD EPYC, Intel Xeon).", "rev-vdW-DF2 single point on a slab in our DFT code, with a search for lower electronic states, 4 runs (129 to 160 atoms): 88 to 2,993 s each on 16 vCPUs (AMD EPYC, Intel Xeon).", "a search for a fragment's poses with the learned potential PET-MAD (130 atoms): 2,681 s on 16 vCPUs (Intel Xeon).", "a search for a step's saddles with the learned potential PET-MAD, 3 runs (130 to 160 atoms): 1,480 to 3,015 s each on 16 vCPUs (AMD EPYC).", "a search for a fragment's poses among spectators with the learned potential PET-MAD (160 atoms): 2,917 s on 16 vCPUs (AMD EPYC).", "rev-vdW-DF2 search for a saddle and its ends in our DFT code, with the learned potential PET-MAD choosing the steps (160 atoms): 4,282 s on 16 vCPUs (Intel Xeon).", "r²SCAN+rVV10 single point on a slab in our DFT code, with a search for lower electronic states, 2 runs (129 to 160 atoms): 376 to 636 s each on 16 vCPUs (AMD EPYC, Intel Xeon).", "optB88-vdW single point on a slab in our DFT code, with a search for lower electronic states, 2 runs (129 to 160 atoms): 81 to 122 s each on 16 vCPUs (AMD EPYC, Intel Xeon).", "RPBE single point on a slab in our DFT code, with a search for lower electronic states, 2 runs (129 to 160 atoms): 55 to 93 s each on 16 vCPUs (AMD EPYC).", "rev-vdW-DF2 force constants of an adsorbate by finite differences in our DFT code, 6 runs (160 atoms): 1,318 to 4,637 s each on 16 vCPUs (AMD EPYC, Intel Xeon)."]}